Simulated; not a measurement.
{"formula": "Ba2Ag3Ga5", "space_group": "Ibam", "property": "Bader charges", "method": {"name": "r²SCAN, with Bader's analysis of the density", "program": "our DFT code", "known_error": "In our tests on over 100 crystals, our DFT code's and VASP's mean charges of an element differed by 0.01 e in the median, and by about 0.3 e at most, in perchlorates, where our DFT code's match a calculation with all the electrons."}, "notes": ["Sites are numbered by element in the order of the structure's list, and are given only where an element's atoms differ by 0.05 e or more.", "A Bader charge is not an oxidation state: in a salt it's usually smaller, and in an alloy it also counts how the atoms share the space.", "Our own script averages the atoms' charges, and gives any maximum of the density on a bond between two like atoms of a non-metal or metalloid to those atoms.", "Electrons between the atoms, as in an electride, count as an atom's unless the density has a maximum there."], "values": {"mean_charges_e": {"Ba": 1.25, "Ag": -0.55, "Ga": -0.17}, "charges_of_unlike_sites_e": {"Ag1": -0.39, "Ag2": -0.63, "Ga1": -0.02, "Ga2": -0.16, "Ga3": -0.25}, "mean_basin_volumes_Å3": {"Ba": 26.5, "Ag": 24.1, "Ga": 21.2}}, "structure": {"cell": {"a": 11.017, "b": 13.137, "c": 6.395}, "sites": [["Ba", "8j", 0.2422, 0.3747, 0], ["Ag", "4a", 0, 0, 0.25], ["Ag", "8j", 0.1171, 0.6313, 0], ["Ga", "4b", 0.5, 0, 0.25], ["Ga", "8g", 0, 0.2342, 0.25], ["Ga", "8j", 0.1346, 0.1257, 0]], "relaxed_in": "r²SCAN", "starting_structure": "a calculated one from the Alexandria database"}, "ground_state": {"method": "r²SCAN", "program": "our DFT code", "energy_above_hull_meV_per_atom": 31, "magnetic_order": "none"}, "run_times": {"this_property": ["Our DFT code, r²SCAN single point with Bader charges (20 atoms, 256 k-points): 31 s on 16 vCPUs (AMD EPYC)."]}}